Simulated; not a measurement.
{"formula": "FeIn2S4", "space_group": "I-42m", "property": "altermagnetism and spin splitting", "method": {"name": "r²SCAN+rVV10", "program": "dft", "known_error": "Its classing of a given order agreed with a second analysis for all 137 antiferromagnets in our tests, so it is as sure as the calculated order and structure."}, "notes": ["These values belong to the calculated collinear order, which may well not be the real one, and another order would have others.", "In the calculated order, spins are opposed in half of the Fe–Fe pairs at 5.55 Å and in half at 6.73 Å. The real crystal's pattern can be another.", "The remaining notes are on the crystal's structure and ground state.", "Without a U, the gap in r²SCAN+rVV10 of a compound with moments on an open d shell can be several times too narrow.", "r²SCAN+rVV10 can choose the wrong magnetic order, or give one to a crystal that really has none."], "caution": "The crystal's structure or ground state is in some doubt; see the notes after the results.", "structure": {"cell": {"a": 5.554, "c": 10.929}, "sites": [["Fe", "2a", 0, 0, 0], ["In", "4d", 0, 0.5, 0.25], ["S", "8i", 0.2505, 0.2505, 0.112]], "relaxed_in": "r²SCAN+rVV10", "starting_structure": "a calculated one from the Alexandria database"}, "values": {"is_altermagnet": false, "largest_spin_moment_within_a_sphere_μB": 3.27}, "ground_state": {"method": "r²SCAN+rVV10", "program": "dft", "energy_above_hull_meV_per_atom": 36, "magnetic_order": "antiferromagnetic"}, "notes_on_the_results": {"notes": ["It isn't an altermagnet, since a translation takes one spin's atoms to the other's, which makes the two spins' bands the same at every k-point. None of the orders that were searched is one.", "The remaining notes are on the crystal's structure and ground state.", "Another structure of this formula, one from the Materials Project in space group Fd-3m, lies 28 meV per atom below the crystal."]}}